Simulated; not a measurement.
{"formula": "CuAl2O4", "space_group": "I4_1/amd", "property": "relaxed structure and ground state", "method": {"name": "MS2", "program": "VASP 6.6.1", "in_general": "The crystal is relaxed with density functional theory in VASP, a plane-wave PAW code, using MS2, a meta-GGA functional, with spin. DFT starts from a learned potential's guess (PET-MAD or PET-OMat) where that lies near the starting structure, and from the starting structure too where the guess goes far. A few collinear magnetic orders are tried wherever a moment survives, and the relaxation keeps the starting symmetry unless such an order lowers it. All this is at 0 K, for perfectly ordered crystals, without zero-point energy, spin–orbit coupling, a Hubbard U or long-range dispersion forces. VASP gives the energies, forces and stresses, and our own optimiser moves the atoms and the cell, with the stress corrected for the finite cutoff. In our tests, runs on one structure settled in states up to 0.17 eV per atom apart, and volumes were up to 8% too small.", "caveats": ["It is calculated as a normal spinel, with all the Cu on the tetrahedral sites. Real samples are partly inverted."]}, "values": {"volume_Å3_per_atom": 9.34, "density_g_per_cm3": 4.61, "formation_energy_eV_per_atom": -2.389, "band_gap_eV": 0.81, "least_direct_gap_eV": 0.95, "magnetic_order": "antiferromagnetic", "net_spin_moment_μB_per_formula_unit": 0.0, "largest_atomic_spin_moment_μB": 0.72}, "structure": {"origin_choice": 2, "cell": {"a": 5.856, "c": 7.626}, "sites": [["Cu", "4a", 0, 0.75, 0.125], ["Al", "8d", 0, 0, 0.5], ["O", "16h", 0, 0.0382, 0.2531]], "relaxed_in": "MS2", "starting_structure": "a calculated one from the Materials Project", "before_relaxation": {"space_group": "Fd-3m", "origin_choice": 2, "cell": {"a": 8.062}, "sites": [["Cu", "8a", 0.125, 0.125, 0.125], ["Al", "16d", 0.5, 0.5, 0.5], ["O", "32e", 0.2645, 0.2645, 0.2645]]}}, "notes_on_the_results": {"notes": ["Relaxed CuAl₂O₄: space group I4_1/amd, 14 atoms in the primitive cell, 9.34 Å³ per atom, 4.61 g/cm³", "The crystal began in space group Fd-3m with 14 atoms in the primitive cell, and lost some of that symmetry.", "Neighbours: Cu has 4 O at 1.95 Å [CuO₄ tetrahedron, angles 105 to 120°]. Al has 6 O (2 at 1.90 and 4 at 1.92 Å) [AlO₆ octahedron, angles 81 to 99°]. O has 3 Al (1 at 1.90 and 2 at 1.92 Å) and 1 Cu at 1.95 Å. The shortest Al–Al distance is 2.81 Å, Cu–Al 3.21 Å and Cu–Cu 3.49 Å.", "Formation energy: −2.389 eV per atom, from fcc Cu (space group Fm-3m), fcc Al (space group Fm-3m) and O₂ molecules.", "Magnetism: antiferromagnetic, with no net moment. Spins are opposed in half of the Cu–Cu pairs at 3.49 Å. The spins form alternating (100) layers, 2.9 Å apart. In the usual cubic axes of the undistorted crystal, they are (110) layers. The moments within atomic spheres, whose radii are about 0.4 of each atom's shortest bond and so grow with it, are Cu ±0.72, O ±0.04 μB.", "This is the lowest state found from 20 collinear starts. On one structure close to the final one, rougher runs with fewer k-points give the states these energies in meV per Cu, by the share of Cu–Cu pairs that are opposed: this order (half at 3.49 Å and all at 5.63 Å), −13.2; half at 3.49 Å and half at 5.63 Å, −2.3; 1/4 at 3.49 Å and half at 5.63 Å, −2.0; 3/4 at 3.49 Å and half at 5.63 Å, −1.2; parallel, 0; all at 3.49 Å and none at 5.63 Å, +0.4. With each relaxed and with the full k-points, this state lies 4.8 meV per Cu below parallel spins.", "The starting symmetry leaves electrons in a partly filled degenerate level, so strains that split it were tried too, and led to this state.", "Parallel spins gain 290 meV per Cu on leaving the crystal's symmetry, under which the electrons share a degenerate level's orbitals equally. That comes from filling some of those orbitals rather than others, together with the distortion, and mostly from the filling if the atoms hardly move. The comparison of the orders allows for it.", "Band gap (MS2): 0.81 eV, indirect. The least direct gap is 0.95 eV. That is in the zone of the magnetic cell, which is twice as large as the crystal's primitive cell and folds its bands."]}, "run_times": {"this_calculation": ["VASP, MS2 single point, 20 runs (light settings): from 1.8 min (14 atoms, 5×5×5 k-mesh) to 17 min (28 atoms, 64 k-points, spin-polarised) on 4 vCPUs, summing to 96 min.", "VASP, MS2 single point, 9 runs (spin-polarised): from 3.4 min (14 atoms, 7×7×7 k-mesh) to 17 min (28 atoms, 196 k-points) on 16 vCPUs, summing to 65 min.", "The learned potential PET-OMat, finite-difference Hessian to precondition DFT's relaxation, 4 runs: from 9 s to 14 s (both of those: 14 atoms) on 4 vCPUs, summing to 46 s.", "VASP, MS2 relaxation, 4 runs (spin-polarised): from 8.7 min (14 atoms, 6×6×6 k-mesh, 3 steps) to 26 min (28 atoms, 108 k-points, 5 steps) on 16 vCPUs, summing to 67 min.", "VASP, MS2 single point with band energies (28 atoms, 72 k-points, bands at 194 k-points, spin-polarised): 47 min on 16 vCPUs (AMD EPYC).", "Together these used 54 vCPU-hours."]}}